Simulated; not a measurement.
{"formula": "HgCdSe2", "space_group": "I-42d", "property": "surface energy and band edges", "of": {"face": "(1 0 1)", "terminations": ["half a plane of Hg, with Se at 0.68 Å and Hg at 1.37 Å beneath it as cut", "half a plane of Hg, with Se at 0.70 Å and Cd at 1.37 Å beneath it as cut"]}, "method": {"name": "r²SCAN+rVV10 on a slab, with HSE06 for the band edges that are marked so", "program": "dft", "known_error": "In our tests on ten faces, ionisation energies were on average 0.4 eV off in HSE06 and 0.8 in r²SCAN, and up to 1.1 and 1.7 too low (MgO), and seven faces' affinities 0.3 and 0.4 eV off on average, and up to 0.9 and 1.2; the surface energy is untested."}, "notes": ["The band edges are the crystal's own, and leave out the face's states in the gap, which either side may hold.", "The cut leaves half of one plane on each side, and a face that ends in a whole plane can have very different values.", "The cut breaks 7.2 Hg–Se (2.66 Å) and 2.4 Cd–Se (2.64 Å) bonds per nm², for the two new faces together.", "The slab's two sides differ, so its energy and stress are their means, and any pair of numbers is in the order of the terminations.", "The slab is bare and stoichiometric. A learned potential (PET-OMat) chose its cut and starting positions, from which r²SCAN+rVV10 relaxed it, with its middle held. A reconstruction may have been missed.", "The remaining notes are on the crystal's structure and ground state.", "The ground state's two gaps alone don't show whether spin–orbit coupling has inverted the bands."], "caution": "Some of these results are doubtful; see the notes after them.", "values": {"mean_surface_energy_J_per_m2": 0.47, "ionisation_energy_eV": [5.98, 5.93], "electron_affinity_eV": [5.81, 5.76], "ionisation_energy_hse06_eV": [6.26, 6.21], "electron_affinity_hse06_eV": [5.6, 5.54], "filled_surface_states_above_valence_top_eV": 0.32, "mean_tensile_surface_stress_averaged_over_directions_N_per_m": 0.2, "outer_atoms_move_out_from_slab_middle_A": [{"Hg": -1.15}, {"Hg": -1.21}]}, "structure": {"cell": {"a": 6.117, "c": 12.268}, "sites": [["Hg", "4a", 0, 0, 0], ["Cd", "4b", 0, 0, 0.5], ["Se", "8d", 0.2531, 0.25, 0.125]], "relaxed_in": "r²SCAN+rVV10", "starting_structure": "a calculated one from the Alexandria database", "slab": {"atoms": 64, "thickness_A": 21.9, "surface_cell": {"a": 6.12, "b": 13.71, "gamma": 90.0}}}, "ground_state": {"method": "r²SCAN+rVV10", "program": "dft", "energy_above_hull_meV_per_atom": 17, "magnetic_order": "none"}, "notes_on_the_results": {"notes": ["Relaxing moves Hg atoms by up to 1.3 Å, so the values are of a face that has rearranged, and may no longer end as it was cut.", "The whole of the slab's own gap lies at least 0.2 eV above the crystal's gap. In a thick crystal, charge would pass between the face and the inside and bend the bands, so the ionisation energy and the affinity may be too high by about as much.", "The values leave out spin–orbit coupling, which takes the crystal's gap from 0.16 to 0.06 eV, and can move both band edges. If it inverts the bands, the real face may have states that cross the gap.", "Another cut of this face gives 0.45 J/m², as the mean of its two sides.", "Another cut of this face gives 0.47 J/m².", "The remaining notes are on the crystal's structure and ground state.", "In r²SCAN+rVV10, a gap as narrow as this crystal's is often half the real one, or less."]}, "run_times": {"this_property": ["The learned potential PET-OMat, first guess at the structure, which DFT may not use (8 atoms): 9 s on 4 vCPUs (Intel Xeon).", "The learned potential PET-OMat, screening and relaxations of candidate slabs, 3 runs (at most 128 atoms): from 43 s (1 face) to 5.2 min (13 faces) on 16 vCPUs (AMD EPYC), summing to 7.5 min.", "r²SCAN+rVV10 relaxation in a fixed cell, 10 runs (cell with vacuum): from 48 s (24 atoms, 9 k-points, 6 steps) to 5.7 min (64 atoms, 8 k-points, 8 steps) on 16 vCPUs (Intel Xeon), summing to 26 min.", "r²SCAN+rVV10 single point, 22 runs: from 18 s (8 atoms, 160 k-points) to 5.5 min (64 atoms, 36 k-points, cell with vacuum) on 16 vCPUs (Intel Xeon), summing to 44 min.", "r²SCAN+rVV10 single point, 3 runs: from 16 s (8 atoms, 128 k-points) to 84 s (16 atoms, 105 k-points) on 4 vCPUs (Intel Xeon), summing to 3.0 min.", "r²SCAN+rVV10 single point with band energies, 5 runs (cell with vacuum): from 91 s (40 atoms, 16 k-points, bands at 20 k-points) to 5.2 min (64 atoms, 15 k-points, bands at 17 k-points) on 16 vCPUs (Intel Xeon), summing to 20 min.", "r²SCAN+rVV10 single point with band energies (8 atoms, 75 k-points, bands at 1 k-point): 15 s on 4 vCPUs (Intel Xeon).", "HSE06 single point, 6 runs: from 20 s (8 atoms, 75 k-points) to 16 min (48 atoms, 6 k-points, cell with vacuum) on 16 vCPUs, summing to 46 min.", "HSE06 single point with band energies (8 atoms, 75 k-points, bands at 3 k-points): 35 s on 16 vCPUs (AMD EPYC).", "Together these used 39 vCPU-hours.", "These runs were for 5 cuts of its faces together."]}}